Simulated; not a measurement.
{"material": "monolayer MoS₂ on Cr(100)", "family": "contacts to monolayer semiconductors", "design": {"channel": "MoS2", "contact": "Cr", "face": "(100)"}, "system": "monolayer MoS₂ on Cr(100)", "channel": "MoS₂", "contact": "Cr", "contact_structure": "bcc", "contact_face": "(100)", "method": "One unstrained sheet on a slab of the contact, relaxed in r²SCAN+rVV10 by our DFT code, with 0.1 eV of Gaussian smearing, from a structure that the learned potential PET-MAD had chosen and relaxed. The free sheet's HSE06 band edges, with spin–orbit shifts from r²SCAN in VASP, are placed by the electrostatic potential at the sheet's innermost atoms. The values are the cells' weighted mean.", "check_against_measurements": {"summary": "Against published spectra of 18 monolayers on clean conductors (such as those of Bruix et al.), hole barriers were 0.20 eV off (root mean square, and 0.64 at worst), and the change from one channel to another 0.13 eV off, while three monolayer transistors' electron barriers (Xing et al. and Liu et al.) were 0.16 to 0.63 eV under the calculated ones. The change from one contact to another is much less sure: in those spectra it was 0.23 eV off, no better than predicting no change (0.20), and in devices, mostly of thicker flakes that were calculated as one sheet, it was 0.34 eV off against 0.42, a gain that rests on one laboratory's series, with only 5 of 14 large calculated changes measured at half their size or more. One more measured contact gave no result, as its relaxation didn't settle. A later comparison, with one spectrum each of MoSSe, WSSe, PtTe₂, phosphorene, arsenene and PbI₂ (such as that of Sakano et al.), was worse: their hole barriers were 0.38 eV off (0.73 for phosphorene), and a change of channel 0.41 eV, against 0.73 for predicting none. Beyond those, only the dichalcogenides of Mo and W, PtSe₂, InSe and GaSe were compared. The other properties, the metallic compounds and most of the other contacts weren't.", "properties": {"electron barrier": {"bar": "missed, with an error of 0.23 eV in a change of contact in spectra, against 0.20 for predicting no change, though it met the bar in devices and, over all the spectra, for a change of channel", "least_change_taken_as_resolved": "0.45 eV"}, "hole barrier": {"bar": "missed, with an error of 0.23 eV in a change of contact in spectra, against 0.20 for predicting no change, though it met the bar in devices and, over all the spectra, for a change of channel", "least_change_taken_as_resolved": "0.45 eV"}}, "failed": {"a barrier's change between two contacts, against spectra": "an error in a change of 0.23 eV, against a bar of 0.40 and 0.20 for predicting no change, though it beat that against devices"}}, "limits": "This is an ideal, clean and static contact to an undoped sheet, unlike a metal that is evaporated straight onto one. The free sheet's edges are moved rigidly, which leaves out the contact's screening of the gap and the mixing of their states. Barriers read from transistors can be far lower. Only pure Fe, Co and Ni have spin, and no charge density wave is looked for, though a contact's free top layer can relax into one. The sheet can shift one thin slab's work function by up to about 0.3 eV.", "caution": "Some of these results are doubtful; see the notes after them.", "definitions": "The electron barrier is the sheet's conduction edge less the Fermi level, and the hole barrier the Fermi level less its valence edge. The spacing is between the two facing planes of atoms. The work of separation parts the two without letting either relax.", "free_sheet": {"structure": "2H", "lattice_A": [3.172, 3.172], "ionisation_energy_eV": 6.305, "electron_affinity_eV": 4.228}, "values": {"electron_barrier_eV": 0.992, "hole_barrier_eV": 1.086, "work_function_of_slab_underside_eV": 4.17, "vacuum_level_change_on_adding_sheet_eV": 0.835, "rigid_work_of_separation_J_per_m2": 3.222, "spacing_between_outer_planes_A": 1.586}, "cells": [{"contact_thickness": "6 planes", "contact_strains": [0.0114, -0.0268], "area_A2": 78.44, "weight": 0.5, "values": {"electron_barrier_eV": 0.984, "hole_barrier_eV": 1.094, "work_function_of_slab_underside_eV": 4.145, "vacuum_level_change_on_adding_sheet_eV": 0.86, "rigid_work_of_separation_J_per_m2": 3.208, "spacing_between_outer_planes_A": 1.6}, "largest_force_eV_per_A": 0.024, "structure_from_learned_potential": {"cell_A": [[0.0, 5.495, 0.0], [-14.275, -2.747, 0.0], [0.0, 0.0, 25.917]], "symbols": ["Mo", "S", "S", "Mo", "S", "S", "Mo", "S", "S", "Mo", "S", "S", "Mo", "S", "S", "Mo", "S", "S", "Mo", "S", "S", "Mo", "S", "S", "Mo", "S", "S", "Cr", "Cr", "Cr", "Cr", "Cr", "Cr", "Cr", "Cr", "Cr", "Cr", "Cr", "Cr", "Cr", "Cr", "Cr", "Cr", "Cr", "Cr", "Cr", "Cr", "Cr", "Cr", "Cr", "Cr", "Cr", "Cr", "Cr", "Cr", "Cr", "Cr", "Cr", "Cr", "Cr", "Cr", "Cr", "Cr", "Cr", "Cr", "Cr", "Cr", "Cr", "Cr", "Cr", "Cr", "Cr", "Cr", "Cr", "Cr", "Cr", "Cr", "Cr", "Cr", "Cr", "Cr", "Cr", "Cr", "Cr", "Cr", "Cr", "Cr"], "positions_A": [[-18.295, 2.533, 17.35], [-18.231, 4.346, 18.874], [-18.333, 4.234, 15.47], [-14.996, 2.538, 17.198], [-15.078, 4.332, 18.763], [-15.156, 4.378, 15.499], [-16.706, 5.187, 17.251], [-16.604, 7.075, 18.771], [-16.72, 7.114, 15.738], [-11.85, 2.443, 17.254], [-11.95, 4.328, 18.777], [-11.831, 4.37, 15.74], [-13.556, 5.282, 17.203], [-13.48, 7.08, 18.764], [-13.392, 7.12, 15.496], [-8.72, 2.438, 17.351], [-8.738, 4.289, 18.917], [-8.68, 4.298, 15.818], [-10.259, 5.279, 17.355], [-10.322, 7.095, 18.876], [-10.224, 6.984, 15.48], [-5.559, 2.438, 17.35], [-5.537, 4.289, 18.914], [-5.598, 4.296, 15.818], [-7.139, 5.25, 17.408], [-7.138, 7.09, 18.901], [-7.142, 6.818, 15.254], [-0.132, 0.07, 13.887], [-2.927, -0.002, 13.823], [-5.733, -0.059, 13.832], [-8.541, -0.061, 13.83], [-11.351, -0.003, 13.824], [0.123, 2.818, 13.882], [-2.694, 2.676, 14.096], [-5.635, 2.629, 14.13], [-8.651, 2.63, 14.132], [-11.592, 2.672, 14.106], [-1.373, 4.132, 12.564], [-4.24, 4.118, 12.578], [-7.137, -1.371, 12.582], [-10.035, -1.376, 12.577], [-12.903, -1.362, 12.566], [-1.48, 1.397, 12.549], [-4.308, 1.394, 12.58], [-7.139, 1.398, 12.58], [-9.97, 1.394, 12.582], [-12.797, 1.397, 12.55], [-2.855, 2.747, 11.088], [-5.71, 2.747, 11.088], [-8.565, 2.747, 11.088], [-11.42, 2.747, 11.088], [0.0, 0.0, 11.088], [-2.855, 0.0, 11.088], [-5.71, 0.0, 11.088], [-8.565, 0.0, 11.088], [-11.42, 0.0, 11.088], [0.0, 2.747, 11.088], [-4.283, 1.374, 9.734], [-7.138, 1.374, 9.734], [-9.993, 1.374, 9.734], [-12.848, 1.374, 9.734], [-1.428, 4.121, 9.734], [-4.283, 4.121, 9.734], [-7.138, -1.374, 9.734], [-9.993, -1.374, 9.734], [-12.848, -1.374, 9.734], [-1.428, 1.374, 9.734], [-5.71, 0.0, 8.179], [-8.565, 0.0, 8.179], [-11.42, 0.0, 8.179], [0.0, 2.747, 8.179], [-2.855, 2.747, 8.179], [-5.71, 2.747, 8.179], [-8.565, 2.747, 8.179], [-11.42, 2.747, 8.179], [0.0, 0.0, 8.179], [-2.855, 0.0, 8.179], [-7.138, -1.374, 7.0], [-9.993, -1.374, 7.0], [-12.848, -1.374, 7.0], [-1.428, 1.374, 7.0], [-4.283, 1.374, 7.0], [-7.138, 1.374, 7.0], [-9.993, 1.374, 7.0], [-12.848, 1.374, 7.0], [-1.428, 4.121, 7.0], [-4.283, 4.121, 7.0]]}, "structure_after_dft": {"cell_A": [[0.0, 5.495, 0.0], [-14.275, -2.747, 0.0], [0.0, 0.0, 25.917]], "symbols": ["Mo", "S", "S", "Mo", "S", "S", "Mo", "S", "S", "Mo", "S", "S", "Mo", "S", "S", "Mo", "S", "S", "Mo", "S", "S", "Mo", "S", "S", "Mo", "S", "S", "Cr", "Cr", "Cr", "Cr", "Cr", "Cr", "Cr", "Cr", "Cr", "Cr", "Cr", "Cr", "Cr", "Cr", "Cr", "Cr", "Cr", "Cr", "Cr", "Cr", "Cr", "Cr", "Cr", "Cr", "Cr", "Cr", "Cr", "Cr", "Cr", "Cr", "Cr", "Cr", "Cr", "Cr", "Cr", "Cr", "Cr", "Cr", "Cr", "Cr", "Cr", "Cr", "Cr", "Cr", "Cr", "Cr", "Cr", "Cr", "Cr", "Cr", "Cr", "Cr", "Cr", "Cr", "Cr", "Cr", "Cr", "Cr", "Cr", "Cr"], "positions_A": [[-18.268, 2.444, 17.276], [-18.234, 4.294, 18.769], [-18.34, 4.28, 15.447], [-15.035, 2.476, 17.167], [-15.074, 4.295, 18.714], [-15.135, 4.349, 15.498], [-16.68, 5.204, 17.2], [-16.61, 7.033, 18.752], [-16.697, 7.065, 15.683], [-11.866, 2.456, 17.2], [-11.938, 4.285, 18.752], [-11.85, 4.317, 15.683], [-13.513, 5.223, 17.167], [-13.473, 7.042, 18.714], [-13.411, 7.096, 15.496], [-8.698, 2.441, 17.269], [-8.752, 4.243, 18.855], [-8.672, 4.289, 15.753], [-10.279, 5.191, 17.277], [-10.314, 7.041, 18.769], [-10.208, 7.026, 15.445], [-5.574, 2.442, 17.269], [-5.52, 4.244, 18.855], [-5.601, 4.29, 15.753], [-7.136, 5.179, 17.361], [-7.136, 7.052, 18.814], [-7.137, 6.799, 15.206], [-0.112, 0.042, 13.885], [-2.962, 0.029, 13.85], [-5.756, -0.022, 13.814], [-8.519, -0.022, 13.814], [-11.312, 0.03, 13.85], [0.113, 2.789, 13.885], [-2.716, 2.695, 14.062], [-5.653, 2.657, 14.146], [-8.622, 2.657, 14.145], [-11.559, 2.694, 14.063], [-1.372, 4.126, 12.574], [-4.233, 4.124, 12.576], [-7.137, -1.366, 12.578], [-10.042, -1.37, 12.576], [-12.904, -1.368, 12.574], [-1.481, 1.387, 12.565], [-4.315, 1.395, 12.572], [-7.138, 1.4, 12.559], [-9.96, 1.396, 12.571], [-12.794, 1.387, 12.565], [-2.855, 2.747, 11.108], [-5.71, 2.747, 11.108], [-8.565, 2.747, 11.108], [-11.42, 2.747, 11.108], [0.0, 0.0, 11.108], [-2.855, 0.0, 11.108], [-5.71, 0.0, 11.108], [-8.565, 0.0, 11.108], [-11.42, 0.0, 11.108], [0.0, 2.747, 11.108], [-4.283, 1.374, 9.762], [-7.138, 1.374, 9.762], [-9.993, 1.374, 9.762], [-12.848, 1.374, 9.762], [-1.428, 4.121, 9.762], [-4.283, 4.121, 9.762], [-7.138, -1.374, 9.762], [-9.993, -1.374, 9.762], [-12.848, -1.374, 9.762], [-1.428, 1.374, 9.762], [-5.71, 0.0, 8.258], [-8.565, 0.0, 8.258], [-11.42, 0.0, 8.258], [0.0, 2.747, 8.258], [-2.855, 2.747, 8.258], [-5.71, 2.747, 8.258], [-8.565, 2.747, 8.258], [-11.42, 2.747, 8.258], [0.0, 0.0, 8.258], [-2.855, 0.0, 8.258], [-7.138, -1.374, 7.013], [-9.993, -1.374, 7.013], [-12.848, -1.374, 7.013], [-1.428, 1.374, 7.013], [-4.283, 1.374, 7.013], [-7.138, 1.374, 7.013], [-9.993, 1.374, 7.013], [-12.848, 1.374, 7.013], [-1.428, 4.121, 7.013], [-4.283, 4.121, 7.013]]}}, {"contact_thickness": "7 planes", "contact_strains": [0.0114, -0.0268], "area_A2": 78.44, "weight": 0.5, "values": {"electron_barrier_eV": 0.999, "hole_barrier_eV": 1.078, "work_function_of_slab_underside_eV": 4.196, "vacuum_level_change_on_adding_sheet_eV": 0.81, "rigid_work_of_separation_J_per_m2": 3.236, "spacing_between_outer_planes_A": 1.573}, "largest_force_eV_per_A": 0.021, "structure_from_learned_potential": {"cell_A": [[0.0, 5.495, 0.0], [-14.275, -2.747, 0.0], [0.0, 0.0, 27.343]], "symbols": ["Mo", "S", "S", "Mo", "S", "S", "Mo", "S", "S", "Mo", "S", "S", "Mo", "S", "S", "Mo", "S", "S", "Mo", "S", "S", "Mo", "S", "S", "Mo", "S", "S", "Cr", "Cr", "Cr", "Cr", "Cr", "Cr", "Cr", "Cr", "Cr", "Cr", "Cr", "Cr", "Cr", "Cr", "Cr", "Cr", "Cr", "Cr", "Cr", "Cr", "Cr", "Cr", "Cr", "Cr", "Cr", "Cr", "Cr", "Cr", "Cr", "Cr", "Cr", "Cr", "Cr", "Cr", "Cr", "Cr", "Cr", "Cr", "Cr", "Cr", "Cr", "Cr", "Cr", "Cr", "Cr", "Cr", "Cr", "Cr", "Cr", "Cr", "Cr", "Cr", "Cr", "Cr", "Cr", "Cr", "Cr", "Cr", "Cr", "Cr", "Cr", "Cr", "Cr", "Cr", "Cr", "Cr", "Cr", "Cr", "Cr", "Cr"], "positions_A": [[-14.436, -0.309, 18.776], [-14.456, 1.54, 20.343], [-14.394, 1.551, 17.242], [-11.274, -0.312, 18.777], [-11.252, 1.538, 20.342], [-11.314, 1.546, 17.245], [-12.855, 2.498, 18.836], [-12.855, 4.34, 20.327], [-12.856, 4.079, 16.678], [-8.15, -0.309, 18.679], [-8.043, 1.579, 20.196], [-8.16, 1.617, 17.165], [-9.736, 2.53, 18.775], [-9.672, 4.343, 20.301], [-9.781, 4.224, 16.878], [-5.001, -0.212, 18.62], [-4.919, 1.586, 20.183], [-4.826, 1.631, 16.922], [-6.437, 2.539, 18.619], [-6.518, 4.332, 20.185], [-6.61, 4.378, 16.917], [-1.699, -0.218, 18.777], [-1.763, 1.598, 20.298], [-1.659, 1.489, 16.896], [-3.287, 2.445, 18.678], [-3.393, 4.329, 20.197], [-3.275, 4.371, 17.161], [0.026, -0.046, 15.27], [-2.774, 0.002, 15.259], [-5.567, 0.062, 15.331], [-8.391, -0.079, 15.542], [-11.346, -0.106, 15.557], [-0.091, 2.64, 15.56], [-3.041, 2.671, 15.543], [-5.859, 2.81, 15.329], [-8.644, 2.744, 15.258], [-11.439, 2.709, 15.277], [-1.47, 4.119, 13.988], [-4.337, 4.13, 13.979], [-7.186, -1.352, 13.961], [-10.015, -1.351, 13.988], [-12.848, -1.344, 13.987], [-1.405, 1.395, 13.988], [-4.235, 1.395, 13.961], [-7.084, 1.382, 13.979], [-9.952, 1.372, 13.989], [-12.848, 1.382, 13.995], [-2.855, 2.747, 12.545], [-5.71, 2.747, 12.545], [-8.565, 2.747, 12.545], [-11.42, 2.747, 12.545], [0.0, 0.0, 12.545], [-2.855, 0.0, 12.545], [-5.71, 0.0, 12.545], [-8.565, 0.0, 12.545], [-11.42, 0.0, 12.545], [0.0, 2.747, 12.545], [-4.283, 1.374, 11.116], [-7.138, 1.374, 11.116], [-9.993, 1.374, 11.116], [-12.848, 1.374, 11.116], [-1.428, 4.121, 11.116], [-4.283, 4.121, 11.116], [-7.138, -1.374, 11.116], [-9.993, -1.374, 11.116], [-12.848, -1.374, 11.116], [-1.428, 1.374, 11.116], [-5.71, 0.0, 9.72], [-8.565, 0.0, 9.72], [-11.42, 0.0, 9.72], [0.0, 2.747, 9.72], [-2.855, 2.747, 9.72], [-5.71, 2.747, 9.72], [-8.565, 2.747, 9.72], [-11.42, 2.747, 9.72], [0.0, 0.0, 9.72], [-2.855, 0.0, 9.72], [-7.138, -1.374, 8.186], [-9.993, -1.374, 8.186], [-12.848, -1.374, 8.186], [-1.428, 1.374, 8.186], [-4.283, 1.374, 8.186], [-7.138, 1.374, 8.186], [-9.993, 1.374, 8.186], [-12.848, 1.374, 8.186], [-1.428, 4.121, 8.186], [-4.283, 4.121, 8.186], [-8.565, 2.747, 7.0], [-11.42, 2.747, 7.0], [0.0, 0.0, 7.0], [-2.855, 0.0, 7.0], [-5.71, 0.0, 7.0], [-8.565, 0.0, 7.0], [-11.42, 0.0, 7.0], [0.0, 2.747, 7.0], [-2.855, 2.747, 7.0], [-5.71, 2.747, 7.0]]}, "structure_after_dft": {"cell_A": [[0.0, 5.495, 0.0], [-14.275, -2.747, 0.0], [0.0, 0.0, 27.343]], "symbols": ["Mo", "S", "S", "Mo", "S", "S", "Mo", "S", "S", "Mo", "S", "S", "Mo", "S", "S", "Mo", "S", "S", "Mo", "S", "S", "Mo", "S", "S", "Mo", "S", "S", "Cr", "Cr", "Cr", "Cr", "Cr", "Cr", "Cr", "Cr", "Cr", "Cr", "Cr", "Cr", "Cr", "Cr", "Cr", "Cr", "Cr", "Cr", "Cr", "Cr", "Cr", "Cr", "Cr", "Cr", "Cr", "Cr", "Cr", "Cr", "Cr", "Cr", "Cr", "Cr", "Cr", "Cr", "Cr", "Cr", "Cr", "Cr", "Cr", "Cr", "Cr", "Cr", "Cr", "Cr", "Cr", "Cr", "Cr", "Cr", "Cr", "Cr", "Cr", "Cr", "Cr", "Cr", "Cr", "Cr", "Cr", "Cr", "Cr", "Cr", "Cr", "Cr", "Cr", "Cr", "Cr", "Cr", "Cr", "Cr", "Cr", "Cr"], "positions_A": [[-14.427, -0.364, 18.673], [-14.458, 1.432, 20.287], [-14.392, 1.508, 17.187], [-11.274, -0.365, 18.673], [-11.245, 1.431, 20.288], [-11.308, 1.508, 17.188], [-12.85, 2.366, 18.794], [-12.851, 4.25, 20.221], [-12.85, 4.129, 16.713], [-8.127, -0.328, 18.624], [-8.041, 1.502, 20.176], [-8.152, 1.547, 17.12], [-9.724, 2.4, 18.727], [-9.672, 4.257, 20.197], [-9.796, 4.199, 16.798], [-4.956, -0.293, 18.58], [-4.912, 1.519, 20.126], [-4.828, 1.588, 16.903], [-6.472, 2.454, 18.581], [-6.514, 4.266, 20.126], [-6.6, 4.334, 16.901], [-1.702, -0.345, 18.724], [-1.754, 1.51, 20.197], [-1.631, 1.457, 16.805], [-3.298, 2.419, 18.622], [-3.385, 4.251, 20.174], [-3.276, 4.295, 17.118], [0.034, 0.034, 15.295], [-2.758, 0.017, 15.281], [-5.58, 0.027, 15.328], [-8.4, -0.089, 15.524], [-11.351, -0.09, 15.564], [-0.073, 2.655, 15.564], [-3.022, 2.66, 15.522], [-5.842, 2.776, 15.326], [-8.66, 2.763, 15.28], [-11.449, 2.784, 15.296], [-1.466, 4.124, 13.984], [-4.339, 4.112, 13.972], [-7.188, -1.375, 13.959], [-10.015, -1.354, 13.963], [-12.847, -1.339, 13.959], [-1.404, 1.392, 13.964], [-4.232, 1.372, 13.959], [-7.081, 1.364, 13.972], [-9.955, 1.378, 13.984], [-12.848, 1.394, 13.994], [-2.855, 2.747, 12.556], [-5.71, 2.747, 12.556], [-8.565, 2.747, 12.556], [-11.42, 2.747, 12.556], [0.0, 0.0, 12.556], [-2.855, 0.0, 12.556], [-5.71, 0.0, 12.556], [-8.565, 0.0, 12.556], [-11.42, 0.0, 12.556], [0.0, 2.747, 12.556], [-4.283, 1.374, 11.143], [-7.138, 1.374, 11.143], [-9.993, 1.374, 11.143], [-12.848, 1.374, 11.143], [-1.428, 4.121, 11.143], [-4.283, 4.121, 11.143], [-7.138, -1.374, 11.143], [-9.993, -1.374, 11.143], [-12.848, -1.374, 11.143], [-1.428, 1.374, 11.143], [-5.71, 0.0, 9.746], [-8.565, 0.0, 9.746], [-11.42, 0.0, 9.746], [0.0, 2.747, 9.746], [-2.855, 2.747, 9.746], [-5.71, 2.747, 9.746], [-8.565, 2.747, 9.746], [-11.42, 2.747, 9.746], [0.0, 0.0, 9.746], [-2.855, 0.0, 9.746], [-7.138, -1.374, 8.273], [-9.993, -1.374, 8.273], [-12.848, -1.374, 8.273], [-1.428, 1.374, 8.273], [-4.283, 1.374, 8.273], [-7.138, 1.374, 8.273], [-9.993, 1.374, 8.273], [-12.848, 1.374, 8.273], [-1.428, 4.121, 8.273], [-4.283, 4.121, 8.273], [-8.565, 2.747, 7.013], [-11.42, 2.747, 7.013], [0.0, 0.0, 7.013], [-2.855, 0.0, 7.013], [-5.71, 0.0, 7.013], [-8.565, 0.0, 7.013], [-11.42, 0.0, 7.013], [0.0, 2.747, 7.013], [-2.855, 2.747, 7.013], [-5.71, 2.747, 7.013]]}}], "notes_on_the_results": {"notes": ["in the first cell, the atoms of the sheet's lowest plane lie from 1.25 to 1.80 Å over the contact's top plane, and the barriers are means over places that differ by up to 0.26 eV", "a bond in the sheet has changed by over 10%, so the barriers only say where the free sheet's edges would lie"]}, "run_times": ["starting structure from the learned potential PET-MAD, 2 runs (87 to 97 atoms): 54 to 60 s each on 16 vCPUs (AMD EPYC).", "r²SCAN+rVV10 relaxation in our DFT code (87 atoms): 2,479 s on 16 vCPUs (Intel Xeon).", "r²SCAN+rVV10 single point in our DFT code, 2 runs (87 to 97 atoms): 148 to 164 s each on 60 vCPUs (AMD EPYC).", "r²SCAN+rVV10 single points on the whole and its two parts in our DFT code (87 atoms): 201 s on 16 vCPUs (AMD EPYC).", "r²SCAN+rVV10 relaxation in our DFT code (97 atoms): 1,525 s on 60 vCPUs (AMD EPYC).", "r²SCAN+rVV10 single points on the whole and its two parts in our DFT code (97 atoms): 296 s on 60 vCPUs (Intel Xeon)."]}